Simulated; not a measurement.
{"formula": "ZrCo2Si2", "space_group": "I4/mmm", "property": "surface energy and work function", "of": {"face": "(0 0 1)", "termination": "half a plane of Zr, with Si at 1.18 Å beneath it as cut"}, "method": {"name": "r²SCAN on a slab", "program": "dft", "known_error": "In our r²SCAN tests, work functions were 0.2 eV too low on average and up to 0.7 (37 faces of 16 crystals), and five elements' mean surface energies within 21% of measurement; compounds' are untested."}, "notes": ["The slab has no spin, so any moment that Co would take up at the face is left out.", "The surface stress is rough: in our test on one face of a metal, it went from 0.8 to 1.9 N/m with the mesh and the thickness.", "The cut leaves half of one plane on each side, and a face that ends in a whole plane can have very different values.", "The cut breaks 28.9 Zr–Co (3.04 Å), 28.9 Zr–Si (2.88 Å), 7.2 Si–Si (2.36 Å) and 7.2 Zr–Zr (3.72 Å) bonds per nm², for the two new faces together.", "The slab is bare and stoichiometric. A learned potential (PET-OMat) chose its cut and starting positions, from which r²SCAN relaxed it. A reconstruction may have been missed, and no other thickness was tried."], "structure": {"cell": {"a": 3.72, "c": 9.598}, "sites": [["Zr", "2a", 0, 0, 0], ["Co", "4d", 0, 0.5, 0.25], ["Si", "4e", 0, 0, 0.3772]], "relaxed_in": "r²SCAN", "starting_structure": "a calculated one from the Materials Project", "slab": {"atoms": 30, "thickness_A": 14.4, "surface_cell": {"a": 3.72, "b": 7.44, "gamma": 90.0}}}, "values": {"surface_energy_J_per_m2": 2.18, "work_function_eV": 3.45, "tensile_surface_stress_averaged_over_directions_N_per_m": 0.9, "outer_atoms_move_out_from_slab_middle_A": {"Zr": -0.48}}, "ground_state": {"method": "r²SCAN", "program": "dft", "energy_above_hull_meV_per_atom": 0, "magnetic_order": "none"}, "notes_on_the_results": {"notes": ["Another cut of this face gives 2.35 J/m², as the mean of its two sides."]}, "run_times": {"this_property": ["The learned potential PET-OMat, first guess at the structure, which DFT may not use (5 atoms): 10 s on 4 vCPUs (AMD EPYC).", "The learned potential PET-OMat, screening and relaxations of candidate slabs, 3 runs (at most 112 atoms): from 34 s (1 face) to 94 s (13 faces) on 16 vCPUs, summing to 2.9 min.", "r²SCAN relaxation in a fixed cell, 5 runs (cell with vacuum): from 14 s (15 atoms, 100 k-points, 5 steps) to 80 s (50 atoms, 40 k-points, 5 steps) on 16 vCPUs (AMD EPYC), summing to 4.1 min.", "r²SCAN single point, 4 runs: from 26 s (15 atoms, 225 k-points, cell with vacuum) to 91 s (5 atoms, 3,240 k-points) on 4 vCPUs (AMD EPYC), summing to 3.1 min.", "r²SCAN single point, 6 runs: from 19 s (10 atoms, 1,710 k-points) to 90 s (50 atoms, 90 k-points, cell with vacuum) on 16 vCPUs (AMD EPYC), summing to 5.3 min.", "Together these used 3.5 vCPU-hours.", "These runs were for 5 cuts of its faces together."]}}